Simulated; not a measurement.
{"series": "Permittivity and gap: perovskite ATiO₃ with 2 Sr for A and 2 Hf for Ti in 8 formula units, with its cations in a quasi-random order, stress-free", "what_changes": "A", "about": "These values are gathered from the members' own records, and the series may have further members that aren't given here. A pair of members is compared in the methods that have both. The methods disagree on it if two put it in opposite orders, each by more than any stated margin, and it's otherwise too close to tell if one is within that margin. Signs are counted likewise. A percentage is null where the mean size is within the margin. Agreement between methods doesn't show that they're right.", "quantities": [{"quantity": "1000 over the mean static permittivity", "methods_and_checks": [{"for": ["Ba"], "about": "DFT in VASP at 0 K, in small ordered cells, from structures that the learned potential PET-MAD proposed. Each functional has its own relaxations. A ferroelectric cell's permittivity is that of one frozen domain. So a dopant or strain that makes it more polar can lower it here, and yet raise it at room temperature, by bringing the Curie point nearer. No such permittivity has a check against measurements. Of the checks against measurements that bear on such cells, r²SCAN+rVV10 passed 2 and missed 3, as the members' records say. It missed the check of changes with doping and alloying. A doped cell is one arrangement in one shape of cell, either of which can decide the sign of a change."}, {"for": ["Ca"], "about": "DFT in VASP at 0 K, in small ordered cells, from structures that the learned potential PET-MAD proposed. Each functional has its own relaxations. A ferroelectric cell's permittivity is that of one frozen domain. So a dopant or strain that makes it more polar can lower it here, and yet raise it at room temperature, by bringing the Curie point nearer. No such permittivity has a check against measurements. Of the checks against measurements that bear on such cells, r²SCAN+rVV10 passed 2 and missed 3, as the members' records say. It missed the check of changes with doping and alloying. A doped cell is one arrangement in one shape of cell, either of which can decide the sign of a change. Undoped CaTiO₃'s permittivity in r²SCAN+rVV10 is about 290 to 590 along its axes, against a measured 170 at room temperature (quoted by Železný and others)."}], "members": [{"member": "Ba", "note": "As the cell repeats, its added Sr and Hf atoms form endless rows of sites under 4 Å apart. By formal charges, its ions' shifts give a polarisation in µC/cm² of 20.2 in r²SCAN+rVV10, 21.7 in PBEsol and 19.2 in the LDA. Its own record lists a doubt.", "r²SCAN+rVV10": 22.9, "PBEsol": 20.5, "LDA": 16.5}, {"member": "Ca", "note": "As the cell repeats, its added Sr and Hf atoms form endless rows of sites under 4 Å apart. Its own record lists a doubt."}]}, {"quantity": "the permittivity between fields of ±1 MV/cm along the most polarisable axis", "methods_and_checks": ["DFT in VASP at 0 K, in small ordered cells, from structures that the learned potential PET-MAD proposed. Each functional has its own relaxations. Of the checks against measurements that bear on such cells, r²SCAN+rVV10 passed none and missed 1, as the members' records say. A doped cell is one arrangement in one shape of cell, either of which can decide the sign of a change."], "members": [{"member": "Ba", "note": "As the cell repeats, its added Sr and Hf atoms form endless rows of sites under 4 Å apart. The field switches it in the LDA. Its own record lists a doubt.", "r²SCAN+rVV10": 55.1, "PBEsol": 65.5, "LDA": 172.0}, {"member": "Ca", "note": "As the cell repeats, its added Sr and Hf atoms form endless rows of sites under 4 Å apart. Its own record lists a doubt."}]}, {"quantity": "the gap, in eV", "methods_and_checks": ["DFT in VASP at 0 K, in small ordered cells, from structures that the learned potential PET-MAD proposed. Each functional has its own relaxations, but for the hybrids and any G₀W₀, which are on the r²SCAN+rVV10 structures. Of the checks against measurements that bear on such cells, HSE06 passed 1 and missed none, as the members' records say. A doped cell is one arrangement in one shape of cell, either of which can decide the sign of a change."], "members": [{"member": "Ba", "note": "As the cell repeats, its added Sr and Hf atoms form endless rows of sites under 4 Å apart. Its own record lists a doubt.", "r²SCAN+rVV10": 2.84, "PBEsol": 2.42, "LDA": 2.33, "HSE06": 3.97, "dielectric-dependent hybrid": 4.1}, {"member": "Ca", "note": "As the cell repeats, its added Sr and Hf atoms form endless rows of sites under 4 Å apart. Its own record lists a doubt.", "r²SCAN+rVV10": 3.09, "PBEsol": 2.7, "LDA": 2.68, "HSE06": 4.27, "dielectric-dependent hybrid": 4.4}], "agreement": {"margin": 0.02, "all methods": {"on_each_member's_sign": {"agree": 2, "disagree": 0}, "on_each_pair's_order": {"agree": 1, "disagree": 0}}, "PBEsol against r²SCAN+rVV10": {"on_each_member's_sign": {"agree": 2, "disagree": 0}, "on_each_pair's_order": {"agree": 1, "disagree": 0}, "mean_difference": -0.405, "mean_absolute_difference_as_percent_of_the_mean_size": 13.7, "mean_absolute_difference_in_changes_between_members_as_percent_of_their_mean_size": 12.0}, "LDA against r²SCAN+rVV10": {"on_each_member's_sign": {"agree": 2, "disagree": 0}, "on_each_pair's_order": {"agree": 1, "disagree": 0}, "mean_difference": -0.46, "mean_absolute_difference_as_percent_of_the_mean_size": 15.5, "mean_absolute_difference_in_changes_between_members_as_percent_of_their_mean_size": 40.0}, "HSE06 against r²SCAN+rVV10": {"on_each_member's_sign": {"agree": 2, "disagree": 0}, "on_each_pair's_order": {"agree": 1, "disagree": 0}, "mean_difference": 1.16, "mean_absolute_difference_as_percent_of_the_mean_size": 39.0, "mean_absolute_difference_in_changes_between_members_as_percent_of_their_mean_size": 20.0}, "dielectric-dependent hybrid against r²SCAN+rVV10": {"on_each_member's_sign": {"agree": 2, "disagree": 0}, "on_each_pair's_order": {"agree": 1, "disagree": 0}, "mean_difference": 1.29, "mean_absolute_difference_as_percent_of_the_mean_size": 43.3, "mean_absolute_difference_in_changes_between_members_as_percent_of_their_mean_size": 20.0}}}]}